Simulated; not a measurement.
{"formula": "Cs2S2O3·H2O", "space_group": "C2/m", "property": "lattice thermal conductivity", "of": {"temperature_K": 600}, "method": {"name": "the phonons' Boltzmann equation with three-phonon, four-phonon and isotope scattering, and wave-like tunnelling between branches, on forces from r²SCAN", "program": "The DFT code, phono3py 4.13 and FourPhonon 1.3, with our own scripts for the force constants", "known_error": "In our tests near 300 K, some in PBEsol, crystals that were too anharmonic for this method or had imaginary modes came out at 0.3 to 4 times the measured value."}, "notes": ["The crystal is taken as perfectly ordered, and any mixing of its elements on one kind of site, as in a solid solution, would usually lower the conductivity, and greatly if their masses differ widely.", "An element's sites are numbered in the order in which the structure lists them.", "Wavevectors q are in the reciprocal axes of the conventional cell.", "The remaining notes are on the crystal's structure and ground state.", "The gap in r²SCAN is typically 20 to 30% too narrow, by our tests."], "caution": "Some of these results are doubtful; see the notes after them.", "values": {"conductivity_W_per_m_K": null}, "structure": {"cell": {"a": 11.281, "b": 5.82, "c": 11.259, "beta": 95.15}, "sites": [["Cs", "4i", 0.1521, 0, 0.4215], ["Cs", "4i", 0.2289, 0, 0.8509], ["H", "8j", 0.0493, 0.1341, 0.1154], ["S", "4i", 0.4544, 0, 0.1296], ["S", "4i", 0.4665, 0, 0.3119], ["O", "4i", 0.1017, 0, 0.1206], ["O", "4i", 0.4055, 0, 0.6467], ["O", "8j", 0.0926, 0.2906, 0.6488]], "relaxed_in": "r²SCAN", "starting_structure": "a calculated one from the Materials Project"}, "ground_state": {"method": "r²SCAN", "program": "dft", "energy_above_hull_meV_per_atom": 28, "magnetic_order": "none"}, "notes_on_the_results": {"notes": ["The conductivity isn't settled, since at 600 K the calculated widths of its phonons are on average 45.0% of their frequencies, counting none as over 100%, and we trust this perturbation theory only up to 8%. Without four-phonon scattering, whose calculated rates are unsure once they are so high, the mean width would be 9.4%. The fitted force constants give no imaginary phonon.", "The solution itself came to 1.29 W/(m K), as a mean over directions. That and the figures below may be far off, and count as no values. In our tests, crystals that were too anharmonic mostly came out at 0.4 to 0.9 times their measured conductivities, but CuI at 4 times. The force constants were fitted to the forces in 70 randomly displaced supercells, with Born charges found by perturbation theory with r²SCAN.", "By direction, the solution came to 1.40 W/(m K) along a, 2.10 along b and 0.37 along c.", "The heat capacity is 1.87 MJ/(m³ K). In displacements as large as classical thermal motion's, the cubic forces are 25% of the harmonic ones. The strongest bonds set that figure, which says little of a loosely held atom. Over all the modes, most of which carry little heat, the phonons' widths are on average 45.0% of their frequencies, and would be 9.4% without four-phonon scattering. Four-phonon collisions make 38% of the scattering of those that carry the heat.", "Half of the heat is carried by phonons below 28 cm⁻¹, and nine tenths below 64, in a spectrum that reaches 3541 and whose widest gap runs from 1644 to 3455. Half is carried by free paths of over 2.9 nm, in modes that hold 0.68% of the heat capacity. Half is carried by phonons that are faster than 1.5 km/s, and half by those that live longer than 1.6 ps. These medians follow whichever modes still carry the heat, so more scattering can raise them. Those figures are of the mean over directions. In the worst one, half of the heat is carried by modes that hold 0.21% of the heat capacity, and the carriers' velocities have a median component that way of 1.2 km/s, and their lifetimes a median of 2.4 ps. In the best, those are 0.46%, 1.2 km/s and 1.1 ps.", "By frequency, in steps of 20 cm⁻¹ from zero, the shares of the heat are 35, 43, 11, 4, 1 and 1%, with 5% above 120. By branch, counted from the lowest at each wavevector, the first 6 carry 22, 28, 23, 7, 5 and 2%, and the other 54 together 13%.", "These are the 8 modes with the largest shares of the heat on this mesh of 350 wavevectors, each with its number of equivalent wavevectors, its frequency, speed and lifetime, and their joint share: branch 3 at q = (1/5, 0, 0), ×2, 19 cm⁻¹, 3.2 km/s, 5.4 ps, 4.3%; branch 3 at q = (0, 1/7, 0), ×2, 28 cm⁻¹, 3.2 km/s, 3.2 ps, 4.0%; branch 3 at q = (0, 0, 1/5), ×2, 18 cm⁻¹, 3.0 km/s, 5.0 ps, 3.6%; branch 2 at q = (1/5, 1/7, 0), ×4, 18 cm⁻¹, 1.9 km/s, 3.9 ps, 2.6%; branch 2 at q = (1/5, 0, 0), ×2, 9 cm⁻¹, 1.6 km/s, 9.5 ps, 1.8%; branch 2 at q = (0, 1/7, 1/5), ×4, 20 cm⁻¹, 2.0 km/s, 2.6 ps, 1.8%; branch 3 at q = (1/5, 1/7, 0), ×4, 32 cm⁻¹, 2.6 km/s, 1.4 ps, 1.8%; branch 2 at q = (0, 0, 1/5), ×2, 9 cm⁻¹, 1.5 km/s, 9.7 ps, 1.7%. The modes nearest Γ also stand for the longer waves that the mesh misses, so their shares, and those of the lowest frequencies, depend on the mesh. The four-phonon rates are sampled at random, so the lifetime and share of a mode that is scattered mostly that way can be far off.", "It would be 11% higher without four-phonon scattering, the same with one isotope of each element, and the same by relaxation times, which treat every collision as resisting the flow. Tunnelling between modes gives 90% of it, or 1.2 W/(m K), which is left out of the shares of the heat above. In grains of 100 nm, whose walls scatter every phonon, it is 1.28 W/(m K), or 99% as much. That includes 1.2 W/(m K) of tunnelling, which was calculated again with the walls' scattering added to the modes' widths. Of the heat in those grains, tunnelling aside, half is carried below 28 cm⁻¹ and nine tenths below 66, and the lowest three branches carry 71%. With tunnelling, the conductivity within such a grain is 1.39 W/(m K) along a, 2.09 along b and 0.36 along c. Tunnelling isn't calculated again for the mean values without four-phonon scattering and with one isotope of each element, but is held at 1.2 W/(m K).", "By the fitted force constants, the lowest optical mode at Γ is 32 cm⁻¹, moving the atoms mostly along a, with 65% of its kinetic energy on Cs (45% on Cs2 and 20% on Cs1), 17% on O and 17% on S; and the lowest mode of the waves that double the cell, at q = (0, 0, 1/2), is 16 cm⁻¹, moving the atoms mostly along a, with 64% of its kinetic energy on Cs (51% on Cs2 and 13% on Cs1), 19% on S (12% on S1) and 16% on O. Under 40 cm⁻¹ the fit can be off by tens of cm⁻¹, and can hide a weak instability. A mode can be low because its atoms are heavy, so these shares needn't show which atom is held most loosely.", "At 600 K its phonons are strongly damped. Heat then also shifts their frequencies, which is left out, and can change the value by a third or more. The widths and the four-phonon share may be too high, and the conductivity too low, since the crystal has stiff bonds, with phonons up to 3541 cm⁻¹, and where such bonds swing, as in a molecular ion, this method can overstate four-phonon scattering. Hydrogen's zero-point motion is large, and its effect on the force constants is left out. In our test, r²SCAN gave LiH 1.5 times its measured conductivity, and NaH 3 times a pressed pellet's.", "A separate calculation of its harmonic spectrum, by frozen waves, found no imaginary mode at its own wavevectors."]}, "run_times": {"this_property": ["Drawing of randomly displaced supercells: 1 s on 4 vCPUs (AMD EPYC).", "r²SCAN single point, 62 runs: from 5 s (60 atoms, 4 k-points) to 18 s (100 atoms, 6 k-points) on 16 vCPUs (AMD EPYC), summing to 11 min.", "r²SCAN single point, 12 runs: from 13 s (60 atoms, 2 k-points) to 20 s (80 atoms, 2 k-points) on 4 vCPUs (AMD EPYC), summing to 3.4 min.", "r²SCAN DFPT permittivity and Born charges with their ground state (20 atoms, 24 k-points, further k-points of its own for the field's response): 15 s on 16 vCPUs (AMD EPYC).", "phono3py and FourPhonon, phonon Boltzmann transport with three-phonon scattering and randomly sampled four-phonon processes, after a fit of force constants to given forces (20 atoms, 350 three-phonon q-points): 5.4 min on 16 vCPUs (Intel Xeon).", "Together these used 4.6 vCPU-hours."]}}